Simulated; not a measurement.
{"formula": "Sc2S", "space_group": "P6_3mc", "property": "phonon-limited electrical resistivity", "method": {"name": "An attempt at harmonic phonons and their coupling to the electrons by linear response in r²SCAN, without spin–orbit coupling, and then at the Boltzmann equation, whose result our own script scales to the converged plasma energy", "program": "dft", "known_error": "In our tests it gave 0.35 to 1.6 times the measured resistivities of 37 compounds, and typically 0.85 times."}, "notes": ["The DFT code relaxed the crystal again in r²SCAN, where its volume is the same. Linear response gave its harmonic phonons and their coupling to the electrons, on a mesh that stands for a supercell 11 Å wide. The electrons' smearing of 0.4 eV, with which the phonons were calculated, can hide a weak charge-density wave. For the sums over the Fermi surface, the phonons and their coupling were interpolated onto a much denser mesh."], "caution": "Some of these results are doubtful; see the notes after them.", "values": {"resistivity_300K_microohm_cm": null}, "structure": {"cell": {"a": 3.54, "c": 11.445}, "sites": [["Sc", "2a", 0, 0, 0], ["Sc", "2b", "1/3", "2/3", 0.232], ["S", "2b", "1/3", "2/3", 0.8658]], "relaxed_in": "r²SCAN", "starting_structure": "a calculated one from the Alexandria database"}, "ground_state": {"method": "r²SCAN", "program": "dft", "energy_above_hull_meV_per_atom": 36, "magnetic_order": "ferromagnetic", "kind_of_order_is_decided_in_this_method": false}, "notes_on_the_results": {"notes": ["No value is given. The ground state has moments, which a run in PBEsol didn't keep, and this calculation is of the crystal without them.", "The run's numbers follow all the same. They may be far off.", "By the Boltzmann equation, phonons give a perfect crystal 159 μΩ cm at 300 K, as the inverse of its mean conductivity. It is 171 in the plane of a and b, and 139 along c.", "Carriers, in r²SCAN: a plasma energy of 2.11 eV, 1.22 states per eV per atom at the Fermi level, and a root mean square speed of 0.17 × 10⁶ m/s. The plasma energy is a root mean square over directions. It is 2.02 in the plane of a and b, and 2.27 along c. The density of states is averaged over much less than 0.1 eV, and a mean over that range differs from it.", "Scattering: λ = 0.91, and λ_tr = 0.75 with each collision counted by how much it turns the current. Half of λ_tr comes from phonons under 14.0 meV. The lifetime, by Drude's formula, is 6.94 fs.", "In μΩ cm, the resistivity is 1207 λ_tr over the square of the plasma energy in eV, times 0.95 for how fully 300 K excites the phonons, and times 0.82 for the rest: the current favours the states that scatter least, and the bands change within kT of the Fermi level. With only the temperature and the phonons' excitation changed, as in Ziman's formula, it rises by 0.367% per K at 300 K, and falls to 24.4 μΩ cm at 77 K, where that formula errs high. Half of the resistivity at 77 K comes from phonons under 12.6 meV.", "The mean free path, weighted by the current, is 2.61 nm. That is so short that a real crystal's resistivity would begin to saturate, below this value. A square wire 8 nm wide along c, the best of three directions at right angles, would have 159 μΩ cm, if its walls scatter every electron diffusely. Wires in other directions may differ: in our two tests on cubic metals, they gave up to 7% more in NiAl, and about twice as much in ReO₃.", "By Drude's formula, the resistivity is scaled from the plasma energy on the Fermi surface's mesh to the converged one. The mean free path isn't scaled, and its change with the mesh isn't given. With an eighth of the points on the mesh for the Fermi surface, the resistivity comes out within 1%, and the wire's differs by 1%. The full mesh's density of states is within 3% of the converged one. The phonons' own mesh wasn't refined. At q = (0, 0, 0.5) and q = (0.5, 0, 0.5) in the reciprocal axes of the cell that is given, where a distortion would double the primitive cell, the phonons are merely interpolated, so an instability there could be missed.", "The Fermi level lies on a narrow peak, where the density of states is 31% above its mean over about 0.2 eV either way. The smeared phonons don't feel that peak, and scattering would wash it out, so λ may be too high. Spin fluctuations are left out, and if they are strong here they would add to the resistivity.", "The remaining notes are on the crystal's structure and ground state.", "Another structure of this formula, one from OQMD in space group P4/nmm, lies 16 meV per atom below the crystal.", "The magnetic order is undecided, since the lowest states are too close to rank with confidence. DFT often gives a metal weak moments that the real one lacks, so this one's may not be real."]}, "run_times": {"this_property": ["r²SCAN single point, 2 runs (6 atoms): 6 s (98 k-points) and 15 s (980 k-points) on 4 vCPUs (Intel Xeon).", "r²SCAN relaxation (6 atoms, 484 k-points, 4 steps): 20 s on 4 vCPUs (Intel Xeon).", "r²SCAN DFPT electron–phonon coupling with its ground state, Boltzmann resistivity and Eliashberg equations (6 atoms, 432 k-points, 16-point q-mesh, 8,192-point fine k- and q-mesh): 11 min on 16 vCPUs (Intel Xeon).", "Together these used 3.0 vCPU-hours."]}}